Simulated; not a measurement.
{"formula": "Cs2SnI6", "space_group": "Fm-3m", "property": "the electronic and static permittivities, Born charges and optical vibrations at Γ", "method": {"name": "the dielectric response, starting from the crystal as relaxed in BLYP", "program": "our DFT code", "as_run": ["Our DFT code calculated the response to a field and the vibrations at Γ by perturbation theory in BLYP, for the relaxed crystal."], "in_general": "Perturbation theory gives the electronic permittivity and, except in most magnets, the Born charges. Where it can't take the ground state's functional, another stands in. Harmonic vibrations give the ions' part. Against measurements, r²SCAN's electronic permittivity was typically 5% off (HSE06's 2%), at worst 31% high or 66% low, and the top frequency 3%. Across 120 crystals, r²SCAN's static permittivity was typically 4% off below 20, and 21% above. Our DFT code gives the electrons' response and force constants. A repeat uses VASP. Our own scripts take slopes where runs give only forces or Berry phases, impose symmetry and sum rules, find the modes, and apply Gonze and Lee's formulas.", "caveats": ["In our tests r²SCAN's ε∞ was 7% above measurement in GaAs, but 29% in Cu₂O, whose band edge has d states."]}, "notes": ["Our DFT code calculated the response to a field and the vibrations at Γ by perturbation theory in BLYP, for the relaxed crystal."], "caution": "Some of these results are doubtful; see the notes after them.", "values": {"electronic_permittivity": null, "static_permittivity": null, "refractive_index": null, "birefringence": null, "lowest_optical_vibration_at_Γ_in_cm⁻¹": null, "highest_vibration_at_Γ_without_the_longitudinal_shift_in_cm⁻¹": null, "highest_vibration_at_Γ_with_the_longitudinal_shift_in_cm⁻¹": null}, "structure": {"cell": {"a": 12.567}, "sites": [["Cs", "8c", 0.25, 0.25, 0.25], ["Sn", "4a", 0, 0, 0], ["I", "24e", 0.2368, 0, 0]], "relaxed_in": "BLYP", "starting_structure": "a measured one from the Crystallography Open Database"}, "notes_on_the_results": {"notes": ["This tool's values are printed only as calculated, and are too unsure to count as results. In BLYP the least direct gap is only 0.27 eV, which is under the limit that we set for relying on the response to a field.", "Electronic permittivity ε∞, with the ions held: 4.05. Well below the gap and above the vibrations, the mean gives a refractive index of 2.012. In BLYP, whose gaps are usually too narrow, the least direct gap is only 0.27 eV, so the index and the figures that follow from it may be too large. In our tests r²SCAN's ε∞ was 7% above measurement in GaAs, but 29% in Cu₂O, whose band edge has d states.", "Born charges in e, as means over directions: Cs +1.36, Sn +3.23, I −0.99 (principal values −1.65, −0.66 and −0.66).", "The static permittivity is too unsure to count as a result. A polar vibration, at 17 cm⁻¹, is too near zero to tell whether the crystal would distort, since for such a vibration a real frequency under 20 cm⁻¹ can't be told from an imaginary one. As calculated, the static permittivity would be 16.6.", "Optical vibrations at Γ, without the longitudinal shift, in cm⁻¹: 13i (×3), 17* (×3), 20 (×3), 38 (×3), 61 (×3), 72* (×3), 80 (×2), 102, 133* (×3). Those marked * are infrared-active. The lowest one's kinetic energy is 100% I, and the highest one's 74% Sn and 26% I. With the field that a long polar wave brings, the highest frequency in any direction is 146 cm⁻¹."], "on_the_method": {"caveats": ["This tool's values are printed only as calculated, and are too unsure to count as results.", "In BLYP, whose gaps are usually too narrow, the least direct gap is only 0.27 eV, so the index and the figures that follow from it may be too large.", "The static permittivity is too unsure to count as a result. A polar vibration, at 17 cm⁻¹, is too near zero to tell whether the crystal would distort, since for such a vibration a real frequency under 20 cm⁻¹ can't be told from an imaginary one."]}}, "run_times": {"this_calculation": ["Our DFT code, BLYP DFPT Γ-point phonons, permittivity and Born charges with their ground state (9 atoms, 5×5×5 k-mesh, 5×5×5 k-mesh for the density and further k-points of its own for the field's response): 53 s on 16 vCPUs (AMD EPYC)."]}}